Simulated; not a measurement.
{"film": "amorphous In–Ga–Zn oxide (In:Ga:Zn = 1:3:6)", "defect": "an oxygen vacancy", "method": "Plane-wave PAW DFT in VASP 6.6.1, with the potentials In_d, Ga_d_GW, Zn, O and H, at 450 eV, in a periodic amorphous cell of about 72 metal atoms, made self-consistent at the one k-point (¼, ¼, ¼). Each run begins with a rough one in PBEsol, which in a charged cell gives a BRMIX warning, as it starts from neutral atoms. Every run is a single point at a structure that r²SCAN relaxed in our DFT code, in a cell that a learned potential had quenched. A defect's structure is a minimum from a search about one site. It needn't be the lowest there, nor its charge the stable one. The cell has one defect for about 100 O, and a uniform background cancels any charge. Its O are matched to the perfect film's by the least movement, which also names any vacant site, and a distance from the defect is from the nearest of that site and its H. r²SCAN and LAK are meta-GGAs, and HSE06 is a screened hybrid. A hyperfine coupling, as ESR or ENDOR sees it, is between the cell's one unpaired electron and a nucleus, with the atoms at rest, scalar relativity and no spin–orbit coupling. It has an isotropic (Fermi contact) part and a dipolar one, and its principal values include both. The core's polarisation is included for O, and left out for the metals. The nuclear g-factors are 5.586 for ¹H, −0.758 for ¹⁷O, 1.231 for ¹¹⁵In, 1.344 for ⁶⁹Ga and 0.350 for ⁶⁷Zn, from PySCF's table. An atom's spin is that within its own sphere, so the atoms' spins add up to less than one, and H's small sphere holds only about 37% of a neutral H atom's. The spread is the share of the atoms over which the spin lies, by the participation ratio of their spins' sizes. The pattern's standard deviation is that in field of all the ESR lines together, resolved splittings included, from the couplings of all the cell's In, Ga and H, taken as those isotopes, over all directions, at a g of 2 and in a much greater field. It isn't one line's width, and where one nucleus gives most of it, ESR may see separate lines. In, Ga and Zn count as bonded to O within 2.65, 2.35 and 2.5 Å, and to H within 2.45, 2.2 and 2.25, and H to O within 1.3.", "film's_making": "The film is modelled by 8 cubic, periodic and stoichiometric cells of 154 atoms, with no surface and no hydrogen of their own. A learned potential cooled each from a melt, at 10 K/ps from 1,900 to 700 K, at no pressure. r²SCAN relaxed the cells to zero pressure, though a cube keeps a shear stress of about 1 GPa, and aged them: it put a vacancy (neutral, and +2) or a proton at each O, or a hydride beside each metal atom, relaxed, undid that and relaxed again, and kept any form that was over 0.04 eV lower with no O–O or metal–metal bond. A wider search can still find lower ones. A sputtered or ALD film isn't made so, and its structure may differ.", "known_errors": "Such a form is almost never the stable one, and many sites have none. Of about 2,100, 99% lay over the mean of the two neighbouring charges in HSE06, and a neutral H atom by 1.7 to 3.2 eV. In eight small radicals in r²SCAN, each element's largest principal values were on average within 3% of those of PySCF with all electrons. In another, whose spin lies in a p orbital of O, r²SCAN's isotropic part there was 50% too large, and HSE06's 4%. At a Zn with spin in its d shell, the core's term that is left out can exceed the isotropic coupling. In six defects' cells in r²SCAN, four k-points moved the largest isotropic coupling by at most 3%, though in three the gap closed, so a larger cell, which wasn't tried, might not hold the electron so. LAK's and HSE06's values are at r²SCAN's structure, and would differ at their own. No second code has repeated a film.", "lab_check": "Against the largest principal values at ten nuclei, of interstitial Zn in ZnSe, H in CaF₂, muonium in MgO and the radicals ZnH, GaO and InO, HSE06's median miss was 5%, with eight within 30%, which passes our bars of 15% and three quarters. r²SCAN's was 5%, and LAK's 6%. But the only Ga and In among them, in GaO and InO, were 46 and 68% too small in HSE06, 30 and 44% in r²SCAN, and 10 and 12% in LAK. We found no measured coupling of a vacancy, or in a film.", "series": "Hyperfine couplings: oxygen vacancies in amorphous In–Ga–Zn oxide (In:Ga:Zn = 1:3:6)", "cell": {"name": "cell 6, site 96", "atoms_with_no_defect": "In7 Ga21 Zn42 O84", "side_Å": 12.43, "film's_density_g/cm³": 5.44}, "charge": "+1", "metals_about_the_vacant_site_in_the_perfect_film": "In3Zn", "atoms_within_4_Å_of_the_defect_or_described_below,_by_their_numbers_in_this_cell,_xyz_in_Å": "the vacant site: 0.00 0.00 0.00; In 6: 1.07 -1.11 1.72; Zn 60: -2.44 0.31 0.21; In 1: -0.32 0.67 -2.36; In 4: 2.24 1.19 -0.58; O 145: -1.54 1.66 1.38; O 93: 0.41 2.40 -1.10; O 126: -0.67 -2.27 1.41; O 101: 1.69 0.05 -2.20; O 79: -0.87 -1.53 -2.39; O 100: 2.85 -0.23 0.91; In 0: -0.85 -2.82 -0.61; O 106: -2.36 0.79 -1.87; O 103: -2.68 -1.59 -0.32; Zn 30: -0.72 3.14 0.38; In 5: -0.82 1.03 3.28; Ga 18: -2.81 -1.09 -2.12; O 134: 0.62 -0.47 3.68; O 77: 1.19 -3.56 -0.63; O 121: 1.08 2.09 3.14", "about_this_form": ["In r²SCAN this form's highest filled level lies over the conduction edge or within 0.6 eV of it, so in a larger cell the band may take its electrons."], "electrons": "one more than O²⁻, OH⁻, H⁻ and H₂ need", "spin's_spread": {"r²SCAN": 0.08, "LAK": 0.072, "HSE06": 0.057}, "atom_with_the_most_spin_in_its_sphere": {"r²SCAN": "In 6", "LAK": "In 6", "HSE06": "In 6"}, "nuclei,_which_are_any_H_and_the_atoms_with_the_most_spin_or_contact_density": [{"nucleus": "¹¹⁵In of atom 6", "neighbours": "O at 2.11, 2.12, 2.15 and 2.21 Å; nearest metal Ga at 3.24 Å", "from_the_defect_Å": 2.31, "in_the_perfect_film": "O at 2.12, 2.12, 2.12, 2.16 and 2.23 Å; nearest metal Ga at 3.24 Å", "moved_from_there_Å": 0.22, "spin_in_s,_p_and_d": {"r²SCAN": "0.094 0.033 0.007", "LAK": "0.101 0.037 0.004", "HSE06": "0.116 0.034 0.009"}, "isotropic_coupling_MHz": {"r²SCAN": 3017, "LAK": 3101, "HSE06": 3359}, "principal_values_MHz": {"r²SCAN": [2977, 2980, 3094], "LAK": [3052, 3058, 3193], "HSE06": [3313, 3318, 3446]}}, {"nucleus": "¹⁷O of atom 100", "neighbours_(and_how_many_O_each_metal_has)": "Zn at 2.03 Å (4 O), Zn at 2.03 Å (4 O), In at 2.15 Å (5 O), In at 2.15 Å (4 O)", "from_the_defect_Å": 3.0, "in_the_perfect_film": "Zn at 2.03 Å (4 O), Zn at 2.03 Å (4 O), In at 2.16 Å (6 O), In at 2.16 Å (5 O)", "moved_from_there_Å": 0.06, "spin_in_s,_p_and_d": {"r²SCAN": "0.014 0.056 0.000", "LAK": "0.015 0.064 0.000", "HSE06": "0.017 0.056 0.000"}, "isotropic_coupling_MHz": {"r²SCAN": -135, "LAK": -138, "HSE06": -155}, "principal_values_MHz": {"r²SCAN": [-123, -124, -157], "LAK": [-127, -127, -160], "HSE06": [-142, -143, -179]}}, {"nucleus": "¹⁷O of atom 126", "neighbours_(and_how_many_O_each_metal_has)": "Zn at 2.07 Å (4 O), In at 2.10 Å (5 O), Zn at 2.11 Å (5 O), In at 2.12 Å (4 O)", "from_the_defect_Å": 2.76, "in_the_perfect_film": "Zn at 2.03 Å (5 O), Zn at 2.04 Å (4 O), In at 2.10 Å (5 O), In at 2.12 Å (5 O)", "moved_from_there_Å": 0.15, "spin_in_s,_p_and_d": {"r²SCAN": "0.009 0.061 0.000", "LAK": "0.009 0.067 0.000", "HSE06": "0.010 0.063 0.000"}, "isotropic_coupling_MHz": {"r²SCAN": -78, "LAK": -81, "HSE06": -87}, "principal_values_MHz": {"r²SCAN": [-66, -67, -102], "LAK": [-69, -69, -105], "HSE06": [-74, -74, -113]}}, {"nucleus": "¹¹⁵In of atom 4", "neighbours": "O at 2.05, 2.12, 2.15, 2.25 and 2.27 Å; nearest metal Zn at 3.01 Å", "from_the_defect_Å": 2.6, "in_the_perfect_film": "O at 2.08, 2.16, 2.19, 2.20, 2.28 and 2.41 Å; nearest metal In at 2.96 Å", "moved_from_there_Å": 0.22, "spin_in_s,_p_and_d": {"r²SCAN": "0.012 0.004 0.001", "LAK": "0.011 0.002 0.002", "HSE06": "0.014 0.004 0.001"}, "isotropic_coupling_MHz": {"r²SCAN": 381, "LAK": 318, "HSE06": 407}, "principal_values_MHz": {"r²SCAN": [373, 375, 394], "LAK": [309, 312, 332], "HSE06": [398, 400, 422]}}, {"nucleus": "¹¹⁵In of atom 1", "neighbours": "O at 2.06, 2.10, 2.11, 2.27 and 2.27 Å; nearest metal Zn at 3.03 Å", "from_the_defect_Å": 2.48, "in_the_perfect_film": "O at 2.11, 2.12, 2.14, 2.24, 2.29 and 2.37 Å; nearest metal In at 2.96 Å", "moved_from_there_Å": 0.23, "spin_in_s,_p_and_d": {"r²SCAN": "0.004 0.000 0.000", "LAK": "0.004 0.000 0.000", "HSE06": "0.004 0.000 0.000"}, "isotropic_coupling_MHz": {"r²SCAN": 139, "LAK": 109, "HSE06": 121}, "principal_values_MHz": {"r²SCAN": [138, 138, 142], "LAK": [107, 107, 111], "HSE06": [119, 120, 125]}}, {"nucleus": "¹¹⁵In of atom 5", "neighbours": "O at 2.06, 2.11, 2.13, 2.18 and 2.22 Å; nearest metal Zn at 2.99 Å", "from_the_defect_Å": 3.53, "in_the_perfect_film": "O at 2.05, 2.09, 2.10, 2.18 and 2.24 Å; nearest metal Zn at 2.99 Å", "moved_from_there_Å": 0.08, "spin_in_s,_p_and_d": {"r²SCAN": "0.004 0.000 0.000", "LAK": "0.003 -0.001 0.000", "HSE06": "0.004 0.000 0.000"}, "isotropic_coupling_MHz": {"r²SCAN": 123, "LAK": 91, "HSE06": 113}, "principal_values_MHz": {"r²SCAN": [121, 122, 125], "LAK": [89, 91, 93], "HSE06": [111, 112, 116]}}], "ESR_pattern's_standard_deviation_mT": {"whole": {"r²SCAN": 312.9, "LAK": 320.4, "HSE06": 347.9}, "without_the_nucleus_that_adds_most": {"r²SCAN": 45.3, "LAK": 37.0, "HSE06": 46.7}}, "run_times": ["r²SCAN single point with spin, and hyperfine couplings, in VASP (153 atoms): 1,510 s on 16 vCPUs (Intel Xeon).", "LAK single point with spin, and hyperfine couplings, in VASP (153 atoms): 1,388 s on 16 vCPUs (Intel Xeon).", "HSE06 single point with spin, and hyperfine couplings, in VASP (153 atoms): 3,273 s on 32 vCPUs (Intel Xeon)."]}